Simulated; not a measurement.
{"formula": "Hf2Au6In", "space_group": "C2/m", "property": "electric field gradients and quadrupole couplings", "method": {"name": "r²SCAN", "program": "dft", "known_error": "These runs use's own PAW data, which differ from the ground state's."}, "notes": ["The gradients are for atoms at rest. Vzz is the tensor's principal value of largest size. A coupling is the size of eQVzz/h, for the isotope's tabulated quadrupole moment Q (Stone, IAEA, INDC(NDS)-0833, 2021). A site's number counts its element's sites in the structure's order.", "Spin–orbit coupling is left out, which can move the gradients at and beside Hf, Au and In. In our tests it moved some heavy elements' by next to nothing, and Bi's in Bi₂Se₃ by over half."], "caution": "Some of these results are doubtful; see the notes after them.", "structure": {"cell": {"a": 5.011, "b": 15.344, "c": 5.007, "beta": 119.79}, "sites": [["Hf", "4g", 0, 0.1636, 0], ["Au", "4i", 0.3317, 0, 0.1696], ["Au", "8j", 0.1634, 0.3318, 0.3301], ["In", "2c", 0, 0, 0.5]], "relaxed_in": "r²SCAN", "starting_structure": "a calculated one from the Alexandria database"}, "values": {"sites": {"Hf": {"Vzz_1e21_V_per_m2": -9.82, "asymmetry": 0.65, "isotope": "177Hf", "quadrupole_coupling_size_MHz": 800, "highest_NQR_line_MHz": 164}, "Au1": {"Vzz_1e21_V_per_m2": 10.3, "asymmetry": 0.85, "Vzz_axis": "along b", "isotope": "197Au", "quadrupole_coupling_size_MHz": 136, "highest_NQR_line_MHz": 75.7}, "Au2": {"Vzz_1e21_V_per_m2": -11.3, "asymmetry": 0.94, "Vzz_axis": "at 20° to its shortest bond (to Au)", "isotope": "197Au", "quadrupole_coupling_size_MHz": 149, "highest_NQR_line_MHz": 84.8}, "In": {"Vzz_1e21_V_per_m2": 1.47, "asymmetry": 0.65, "isotope": "115In", "quadrupole_coupling_size_MHz": 27.5, "highest_NQR_line_MHz": 4.43}}}, "ground_state": {"method": "r²SCAN", "program": "dft", "energy_above_hull_meV_per_atom": 27, "magnetic_order": "none"}, "notes_on_the_results": {"notes": ["By Löwdin's projections in the DFT code, Au1's d orbitals hold 9.64 electrons, and dxy + dx²−y² − (dxz + dyz)/2 − dz² is +0.03, with z along the axis of Vzz; Au2's d orbitals hold 9.58 electrons, and dxy + dx²−y² − (dxz + dyz)/2 − dz² is +0.04, with z along the axis of Vzz. These counts move charge from anions to cations, so they compare only between sites with like neighbours, and to about 0.03 electron. A positive imbalance makes Vzz more positive, but uneven p orbitals, which aren't counted, often outweigh it.", "The gradient at Au1 and Au2 is less sure than the known error says. Those of linear gold(I) were 11 to 38% too small, and those of square-planar gold(III) up to 1.9 mm/s off, most of all where the measured one is near zero.", "At Hf and In, a coarser mesh of k-points may change the gradient by up to a quarter, or by 0.04 × 10²¹ V/m² where it is small.", "Where the asymmetry is near 1, Vzz's sign and axis say little."]}, "run_times": {"this_property": ["r²SCAN single point with electric field gradients (9 atoms, 2,816 k-points): 1.9 min on 16 vCPUs (Intel Xeon).", "r²SCAN single point with electric field gradients on a coarser k-mesh as a check (9 atoms, 1,404 k-points): 64 s on 16 vCPUs (Intel Xeon).", "r²SCAN single point (9 atoms, 600 k-points): 21 s on 16 vCPUs (AMD EPYC).", "Together these used 53 vCPU-minutes."]}}